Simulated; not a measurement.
{"formula": "SrGa4O7", "space_group": "C2/c", "property": "shifts of the vibrations at Γ with pressure", "method": {"name": "harmonic modes at Γ, from force constants by perturbation theory in r²SCAN, in cells with 2% less and more volume, with the shape and atoms relaxed", "program": "The DFT code, with our own scripts for the modes and their slopes", "known_error": "In our tests on 14 insulators without moments, half of 62 measured slopes, all under 10 cm⁻¹ per GPa, were met within 0.4, and nine in ten within 1.1."}, "notes": ["A Grüneisen parameter is −d ln ν/d ln V, and a slope is that times the frequency over the bulk modulus, both at zero pressure and 0 K.", "In our tests, two codes' Grüneisen parameters differed by up to 0.15 for lines above 170 cm⁻¹, and mostly by up to 0.4 for those from 90 to 150, and none under 90 was compared. For a line near 90 cm⁻¹ that pressure softens fast, they were −5.9 and −4.4.", "Polar modes are taken at their transverse frequencies.", "The cell's angles change too, so the axes' changes needn't add up to the volume's.", "The remaining notes are on the crystal's structure and ground state.", "The gap in r²SCAN is typically 20 to 30% too narrow, by our tests."], "values": {"highest_mode_slope_cm-1_per_GPa": 6.2, "highest_mode_gruneisen_parameter": 0.76, "least_gruneisen_parameter_of_modes_from_50_cm-1": -3.6, "modes": [{"frequency_cm-1": 74, "symmetry": "Bg", "allowed_in": "Raman", "gruneisen_parameter": -2.0, "slope_cm-1_per_GPa": -1.5, "kinetic_energy_and_motion": "O 41%, Ga 35%, Sr 24%"}, {"frequency_cm-1": 81, "symmetry": "Ag", "allowed_in": "Raman", "gruneisen_parameter": -0.1, "slope_cm-1_per_GPa": -0.1, "kinetic_energy_and_motion": "Ga 74%, O 24%"}, {"frequency_cm-1": 87, "symmetry": "Ag", "allowed_in": "Raman", "gruneisen_parameter": 0.6, "slope_cm-1_per_GPa": 0.5, "kinetic_energy_and_motion": "Sr 47%, Ga 40%"}, {"frequency_cm-1": 90, "symmetry": "Bu", "allowed_in": "infrared", "gruneisen_parameter": -2.4, "slope_cm-1_per_GPa": -2.1, "kinetic_energy_and_motion": "O 40%, Ga 39%, Sr 20%"}, {"frequency_cm-1": 97, "symmetry": "Bg", "allowed_in": "Raman", "gruneisen_parameter": -0.1, "slope_cm-1_per_GPa": -0.1, "kinetic_energy_and_motion": "Sr 58%, Ga 32%"}, {"frequency_cm-1": 112, "symmetry": "Bu", "allowed_in": "infrared", "gruneisen_parameter": -3.6, "slope_cm-1_per_GPa": -3.9, "kinetic_energy_and_motion": "O 78%, Ga 18%"}, {"frequency_cm-1": 117, "symmetry": "Ag", "allowed_in": "Raman", "gruneisen_parameter": -0.5, "slope_cm-1_per_GPa": -0.6, "kinetic_energy_and_motion": "Ga 60%, O 27%"}, {"frequency_cm-1": 117, "symmetry": "Bu", "allowed_in": "infrared", "gruneisen_parameter": -1.1, "slope_cm-1_per_GPa": -1.2, "kinetic_energy_and_motion": "O 42%, Sr 36%, Ga 22%"}, {"frequency_cm-1": 122, "symmetry": "Bg", "allowed_in": "Raman", "gruneisen_parameter": 0.0, "slope_cm-1_per_GPa": 0.0, "kinetic_energy_and_motion": "Ga 64%, Sr 22%"}, {"frequency_cm-1": 132, "symmetry": "Ag", "allowed_in": "Raman", "gruneisen_parameter": 0.1, "slope_cm-1_per_GPa": 0.1, "kinetic_energy_and_motion": "Ga 74%, O 26%"}, {"frequency_cm-1": 133, "symmetry": "Bg", "allowed_in": "Raman", "gruneisen_parameter": 1.1, "slope_cm-1_per_GPa": 1.4, "kinetic_energy_and_motion": "Sr 55%, Ga 31%"}, {"frequency_cm-1": 135, "symmetry": "Au", "allowed_in": "infrared", "gruneisen_parameter": 2.1, "slope_cm-1_per_GPa": 2.8, "kinetic_energy_and_motion": "Sr 72%, Ga 15%"}, {"frequency_cm-1": 139, "symmetry": "Au", "allowed_in": "infrared", "gruneisen_parameter": -0.8, "slope_cm-1_per_GPa": -1.1, "kinetic_energy_and_motion": "Ga 53%, O 47%"}, {"frequency_cm-1": 143, "symmetry": "Bg", "allowed_in": "Raman", "gruneisen_parameter": -0.4, "slope_cm-1_per_GPa": -0.5, "kinetic_energy_and_motion": "Ga 56%, O 39%"}, {"frequency_cm-1": 150, "symmetry": "Bu", "allowed_in": "infrared", "gruneisen_parameter": 1.1, "slope_cm-1_per_GPa": 1.7, "kinetic_energy_and_motion": "Sr 44%, Ga 30%, O 27%"}, {"frequency_cm-1": 157, "symmetry": "Bu", "allowed_in": "infrared", "gruneisen_parameter": 0.7, "slope_cm-1_per_GPa": 1.1, "kinetic_energy_and_motion": "Ga 45%, O 36%, Sr 19%"}, {"frequency_cm-1": 160, "symmetry": "Ag", "allowed_in": "Raman", "gruneisen_parameter": 0.3, "slope_cm-1_per_GPa": 0.5, "kinetic_energy_and_motion": "Ga 45%, O 42%"}, {"frequency_cm-1": 182, "symmetry": "Bu", "allowed_in": "infrared", "gruneisen_parameter": -0.73, "slope_cm-1_per_GPa": -1.3, "kinetic_energy_and_motion": "O 67%, Ga 31%"}, {"frequency_cm-1": 183, "symmetry": "Bg", "allowed_in": "Raman", "gruneisen_parameter": 0.37, "slope_cm-1_per_GPa": 0.7, "kinetic_energy_and_motion": "O 51%, Ga 37%"}, {"frequency_cm-1": 184, "symmetry": "Au", "allowed_in": "infrared", "gruneisen_parameter": -0.24, "slope_cm-1_per_GPa": -0.4, "kinetic_energy_and_motion": "Ga 58%, O 40%"}, {"frequency_cm-1": 193, "symmetry": "Bg", "allowed_in": "Raman", "gruneisen_parameter": -0.53, "slope_cm-1_per_GPa": -1.0, "kinetic_energy_and_motion": "Ga 52%, O 41%"}, {"frequency_cm-1": 197, "symmetry": "Bu", "allowed_in": "infrared", "gruneisen_parameter": 0.47, "slope_cm-1_per_GPa": 0.9, "kinetic_energy_and_motion": "Ga 58%, Sr 28%"}, {"frequency_cm-1": 199, "symmetry": "Au", "allowed_in": "infrared", "gruneisen_parameter": -0.36, "slope_cm-1_per_GPa": -0.7, "kinetic_energy_and_motion": "Ga 50%, O 45%"}, {"frequency_cm-1": 201, "symmetry": "Ag", "allowed_in": "Raman", "gruneisen_parameter": 0.49, "slope_cm-1_per_GPa": 1.0, "kinetic_energy_and_motion": "O 59%, Ga 31%"}, {"frequency_cm-1": 221, "symmetry": "Au", "allowed_in": "infrared", "gruneisen_parameter": 0.22, "slope_cm-1_per_GPa": 0.5, "kinetic_energy_and_motion": "Ga 56%, O 44%"}, {"frequency_cm-1": 236, "symmetry": "Ag", "allowed_in": "Raman", "gruneisen_parameter": 0.81, "slope_cm-1_per_GPa": 1.9, "kinetic_energy_and_motion": "O 65%, Ga 25%"}, {"frequency_cm-1": 245, "symmetry": "Bu", "allowed_in": "infrared", "gruneisen_parameter": 0.11, "slope_cm-1_per_GPa": 0.3, "kinetic_energy_and_motion": "Ga 50%, O 48%"}, {"frequency_cm-1": 245, "symmetry": "Au", "allowed_in": "infrared", "gruneisen_parameter": -0.2, "slope_cm-1_per_GPa": -0.5, "kinetic_energy_and_motion": "O 58%, Ga 42%"}, {"frequency_cm-1": 248, "symmetry": "Bg", "allowed_in": "Raman", "gruneisen_parameter": 0.07, "slope_cm-1_per_GPa": 0.2, "kinetic_energy_and_motion": "O 73%, Ga 26%"}, {"frequency_cm-1": 267, "symmetry": "Ag", "allowed_in": "Raman", "gruneisen_parameter": 0.92, "slope_cm-1_per_GPa": 2.4, "kinetic_energy_and_motion": "O 64%, Ga 35%"}, {"frequency_cm-1": 267, "symmetry": "Bg", "allowed_in": "Raman", "gruneisen_parameter": 0.63, "slope_cm-1_per_GPa": 1.6, "kinetic_energy_and_motion": "Ga 72%, O 24%"}, {"frequency_cm-1": 275, "symmetry": "Au", "allowed_in": "infrared", "gruneisen_parameter": 0.66, "slope_cm-1_per_GPa": 1.8, "kinetic_energy_and_motion": "Ga 57%, O 41%"}, {"frequency_cm-1": 284, "symmetry": "Bu", "allowed_in": "infrared", "gruneisen_parameter": 0.7, "slope_cm-1_per_GPa": 2.0, "kinetic_energy_and_motion": "Ga 68%, O 26%"}, {"frequency_cm-1": 287, "symmetry": "Au", "allowed_in": "infrared", "gruneisen_parameter": 0.23, "slope_cm-1_per_GPa": 0.7, "kinetic_energy_and_motion": "Ga 50%, O 49%"}, {"frequency_cm-1": 288, "symmetry": "Ag", "allowed_in": "Raman", "gruneisen_parameter": 0.11, "slope_cm-1_per_GPa": 0.3, "kinetic_energy_and_motion": "Ga 53%, O 43%"}, {"frequency_cm-1": 298, "symmetry": "Bg", "allowed_in": "Raman", "gruneisen_parameter": 1.2, "slope_cm-1_per_GPa": 3.5, "kinetic_energy_and_motion": "Ga 53%, O 39%"}, {"frequency_cm-1": 309, "symmetry": "Ag", "allowed_in": "Raman", "gruneisen_parameter": 1.27, "slope_cm-1_per_GPa": 3.9, "kinetic_energy_and_motion": "Ga 55%, O 45%"}, {"frequency_cm-1": 312, "symmetry": "Bu", "allowed_in": "infrared", "gruneisen_parameter": 1.35, "slope_cm-1_per_GPa": 4.1, "kinetic_energy_and_motion": "O 68%, Ga 29%"}, {"frequency_cm-1": 337, "symmetry": "Bg", "allowed_in": "Raman", "gruneisen_parameter": 0.38, "slope_cm-1_per_GPa": 1.2, "kinetic_energy_and_motion": "O 86%"}, {"frequency_cm-1": 364, "symmetry": "Au", "allowed_in": "infrared", "gruneisen_parameter": 1.12, "slope_cm-1_per_GPa": 4.0, "kinetic_energy_and_motion": "Ga 68%, O 32%"}, {"frequency_cm-1": 382, "symmetry": "Bg", "allowed_in": "Raman", "gruneisen_parameter": 0.78, "slope_cm-1_per_GPa": 2.9, "kinetic_energy_and_motion": "O 57%, Ga 42%"}, {"frequency_cm-1": 445, "symmetry": "Bu", "allowed_in": "infrared", "gruneisen_parameter": 1.26, "slope_cm-1_per_GPa": 5.5, "kinetic_energy_and_motion": "O 81%, Ga 19%"}, {"frequency_cm-1": 462, "symmetry": "Au", "allowed_in": "infrared", "gruneisen_parameter": 1.61, "slope_cm-1_per_GPa": 7.3, "kinetic_energy_and_motion": "O 84%, Ga 16%"}, {"frequency_cm-1": 481, "symmetry": "Bg", "allowed_in": "Raman", "gruneisen_parameter": 1.27, "slope_cm-1_per_GPa": 6.0, "kinetic_energy_and_motion": "O 75%, Ga 25%"}, {"frequency_cm-1": 483, "symmetry": "Au", "allowed_in": "infrared", "gruneisen_parameter": 1.08, "slope_cm-1_per_GPa": 5.2, "kinetic_energy_and_motion": "O 73%, Ga 27%; stretches Ga–O"}, {"frequency_cm-1": 484, "symmetry": "Ag", "allowed_in": "Raman", "gruneisen_parameter": 1.33, "slope_cm-1_per_GPa": 6.3, "kinetic_energy_and_motion": "O 82%, Ga 18%"}, {"frequency_cm-1": 486, "symmetry": "Bu", "allowed_in": "infrared", "gruneisen_parameter": 1.45, "slope_cm-1_per_GPa": 6.9, "kinetic_energy_and_motion": "O 75%, Ga 25%"}, {"frequency_cm-1": 496, "symmetry": "Ag", "allowed_in": "Raman", "gruneisen_parameter": 1.34, "slope_cm-1_per_GPa": 6.5, "kinetic_energy_and_motion": "O 70%, Ga 30%"}, {"frequency_cm-1": 500, "symmetry": "Bg", "allowed_in": "Raman", "gruneisen_parameter": 1.16, "slope_cm-1_per_GPa": 5.7, "kinetic_energy_and_motion": "O 73%, Ga 27%"}, {"frequency_cm-1": 513, "symmetry": "Ag", "allowed_in": "Raman", "gruneisen_parameter": 1.09, "slope_cm-1_per_GPa": 5.5, "kinetic_energy_and_motion": "O 79%, Ga 21%"}, {"frequency_cm-1": 558, "symmetry": "Au", "allowed_in": "infrared", "gruneisen_parameter": 1.27, "slope_cm-1_per_GPa": 7.0, "kinetic_energy_and_motion": "O 75%, Ga 25%"}, {"frequency_cm-1": 574, "symmetry": "Bu", "allowed_in": "infrared", "gruneisen_parameter": 0.91, "slope_cm-1_per_GPa": 5.2, "kinetic_energy_and_motion": "O 89%; stretches Ga–O"}, {"frequency_cm-1": 576, "symmetry": "Ag", "allowed_in": "Raman", "gruneisen_parameter": 0.94, "slope_cm-1_per_GPa": 5.3, "kinetic_energy_and_motion": "O 89%; stretches Ga–O"}, {"frequency_cm-1": 623, "symmetry": "Bg", "allowed_in": "Raman", "gruneisen_parameter": 0.61, "slope_cm-1_per_GPa": 3.7, "kinetic_energy_and_motion": "O 94%; stretches Ga–O"}, {"frequency_cm-1": 637, "symmetry": "Au", "allowed_in": "infrared", "gruneisen_parameter": 0.62, "slope_cm-1_per_GPa": 3.9, "kinetic_energy_and_motion": "O 95%; stretches Ga–O"}, {"frequency_cm-1": 647, "symmetry": "Bu", "allowed_in": "infrared", "gruneisen_parameter": 1.03, "slope_cm-1_per_GPa": 6.6, "kinetic_energy_and_motion": "O 89%; stretches Ga–O"}, {"frequency_cm-1": 652, "symmetry": "Au", "allowed_in": "infrared", "gruneisen_parameter": 1.11, "slope_cm-1_per_GPa": 7.2, "kinetic_energy_and_motion": "O 93%; stretches Ga–O"}, {"frequency_cm-1": 652, "symmetry": "Bg", "allowed_in": "Raman", "gruneisen_parameter": 1.14, "slope_cm-1_per_GPa": 7.3, "kinetic_energy_and_motion": "O 92%; stretches Ga–O"}, {"frequency_cm-1": 671, "symmetry": "Ag", "allowed_in": "Raman", "gruneisen_parameter": 0.89, "slope_cm-1_per_GPa": 5.9, "kinetic_energy_and_motion": "O 90%; stretches Ga–O"}, {"frequency_cm-1": 682, "symmetry": "Bu", "allowed_in": "infrared", "gruneisen_parameter": 0.8, "slope_cm-1_per_GPa": 5.4, "kinetic_energy_and_motion": "O 89%; stretches Ga–O"}, {"frequency_cm-1": 687, "symmetry": "Ag", "allowed_in": "Raman", "gruneisen_parameter": 0.89, "slope_cm-1_per_GPa": 6.0, "kinetic_energy_and_motion": "O 90%; stretches Ga–O"}, {"frequency_cm-1": 735, "symmetry": "Bg", "allowed_in": "Raman", "gruneisen_parameter": 1.06, "slope_cm-1_per_GPa": 7.7, "kinetic_energy_and_motion": "O 91%; stretches Ga–O"}, {"frequency_cm-1": 749, "symmetry": "Au", "allowed_in": "infrared", "gruneisen_parameter": 0.82, "slope_cm-1_per_GPa": 6.0, "kinetic_energy_and_motion": "O 93%; stretches Ga–O"}, {"frequency_cm-1": 752, "symmetry": "Bg", "allowed_in": "Raman", "gruneisen_parameter": 0.83, "slope_cm-1_per_GPa": 6.2, "kinetic_energy_and_motion": "O 93%; stretches Ga–O"}, {"frequency_cm-1": 773, "symmetry": "Bu", "allowed_in": "infrared", "gruneisen_parameter": 0.99, "slope_cm-1_per_GPa": 7.5, "kinetic_energy_and_motion": "O 91%; stretches Ga–O"}, {"frequency_cm-1": 809, "symmetry": "Bg", "allowed_in": "Raman", "gruneisen_parameter": 0.72, "slope_cm-1_per_GPa": 5.7, "kinetic_energy_and_motion": "O 95%; stretches Ga–O"}, {"frequency_cm-1": 811, "symmetry": "Au", "allowed_in": "infrared", "gruneisen_parameter": 0.71, "slope_cm-1_per_GPa": 5.7, "kinetic_energy_and_motion": "O 95%; stretches Ga–O"}, {"frequency_cm-1": 825, "symmetry": "Ag", "allowed_in": "Raman", "gruneisen_parameter": 0.78, "slope_cm-1_per_GPa": 6.3, "kinetic_energy_and_motion": "O 92%; stretches Ga–O"}, {"frequency_cm-1": 828, "symmetry": "Bu", "allowed_in": "infrared", "gruneisen_parameter": 0.76, "slope_cm-1_per_GPa": 6.2, "kinetic_energy_and_motion": "O 92%; stretches Ga–O"}], "bulk_modulus_GPa": 101, "percent_change_of_axes_for_1_percent_of_volume": {"a": 0.36, "b": 0.36, "c": 0.3}}, "structure": {"cell": {"a": 13.488, "b": 9.215, "c": 5.713, "beta": 105.82}, "sites": [["Sr", "4e", 0, 0.1867, 0.25], ["Ga", "8f", 0.1195, 0.4396, 0.7596], ["Ga", "8f", 0.1684, 0.0881, 0.797], ["O", "4e", 0, 0.4651, 0.25], ["O", "8f", 0.1162, 0.0455, 0.0528], ["O", "8f", 0.1205, 0.2576, 0.6466], ["O", "8f", 0.1887, 0.4375, 0.0947]], "relaxed_in": "r²SCAN", "starting_structure": "a measured one from the Crystallography Open Database"}, "ground_state": {"method": "r²SCAN", "program": "dft", "energy_above_hull_meV_per_atom": 4, "magnetic_order": "none"}, "notes_on_the_results": {"notes": ["A separate calculation of its harmonic spectrum, by frozen waves, found no imaginary mode at its own wavevectors."]}, "run_times": {"this_property": ["r²SCAN relaxation in a fixed cell, 7 runs (24 atoms, 135 k-points): from 24 s (4 steps) to 43 s (5 steps) on 16 vCPUs, summing to 4.0 min.", "r²SCAN DFPT Γ-point phonons with their ground state, 3 runs (24 atoms, 32 k-points): 43 to 49 s each on 16 vCPUs (AMD EPYC), summing to 2.3 min.", "Together these used 1.7 vCPU-hours."]}}